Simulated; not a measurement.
{"formula": "La12Co5Ge", "space_group": "Immm", "property": "electric field gradients and quadrupole couplings", "method": {"name": "r²SCAN", "program": "dft", "known_error": "In our tests on 74 crystals, none a known magnet or with a U, 83 quadrupole couplings lay typically 10% from the measured ones, but small ones can be far off, and in four salts with nearly degenerate d orbitals Fe's Mössbauer splittings were mostly 1.6 to 3 times too large."}, "notes": ["The gradients are for atoms at rest. Vzz is the tensor's principal value of largest size. A coupling is the size of eQVzz/h, for the isotope's tabulated quadrupole moment Q (Stone, IAEA, INDC(NDS)-0833, 2021). A site's number counts its element's sites in the structure's order.", "At La1, La2, La3 and Ge, a coarser mesh of k-points may change the gradient by up to a quarter, or by 0.04 × 10²¹ V/m² where it is small.", "The gradients are those of the magnetic state, whose order, uneven filling of the orbitals or slight distortion can give a site a gradient or an asymmetry that the structure's symmetry forbids. Where it makes a site's atoms differ, the largest is given. An NQR line leaves out the hyperfine field of that order, which would split it.", "The remaining notes are on the crystal's structure and ground state.", "r²SCAN puts the magnetic metals Cr, Fe and Co too low in energy beside many of their compounds, so one that has been made can seem unstable, most of all where that element is among its competing phases.", "r²SCAN can give a metal moments that are too large, or that the real one lacks, and can choose the wrong order."], "caution": "Some of these results are doubtful; see the notes after them.", "structure": {"cell": {"a": 9.502, "b": 10.053, "c": 10.357}, "sites": [["La", "8l", 0, 0.1893, 0.2151], ["La", "8m", 0.3141, 0, 0.3338], ["La", "8n", 0.3038, 0.1719, 0], ["Co", "2a", 0, 0, 0], ["Co", "4g", 0, 0.3062, 0], ["Co", "4j", 0.5, 0, 0.1461], ["Ge", "2c", 0.5, 0.5, 0]], "relaxed_in": "r²SCAN", "starting_structure": "a calculated one from the Alexandria database"}, "values": {"sites": {"La1": {"Vzz_1e21_V_per_m2": -7.81, "asymmetry": 0.09, "isotope": "139La", "quadrupole_coupling_size_MHz": 38.9, "highest_NQR_line_MHz": 8.32}, "La2": {"Vzz_1e21_V_per_m2": 2.24, "asymmetry": 0.15, "isotope": "139La", "quadrupole_coupling_size_MHz": 11.2, "highest_NQR_line_MHz": 2.39}, "La3": {"Vzz_1e21_V_per_m2": -7.45, "asymmetry": 0.02, "isotope": "139La", "quadrupole_coupling_size_MHz": 37.1, "highest_NQR_line_MHz": 7.96}, "Co1": {"Vzz_1e21_V_per_m2": 4.87, "asymmetry": 0.83, "Vzz_axis": "along c", "isotope": "59Co", "quadrupole_coupling_size_MHz": 49.5, "highest_NQR_line_MHz": 9.83}, "Co2": {"Vzz_1e21_V_per_m2": -9.71, "asymmetry": 0.72, "Vzz_axis": "along a", "isotope": "59Co", "quadrupole_coupling_size_MHz": 98.7, "highest_NQR_line_MHz": 20.0}, "Co3": {"Vzz_1e21_V_per_m2": -6.96, "asymmetry": 0.33, "Vzz_axis": "along b", "isotope": "59Co", "quadrupole_coupling_size_MHz": 70.6, "highest_NQR_line_MHz": 15.0}, "Ge": {"Vzz_1e21_V_per_m2": 3.82, "asymmetry": 0.23, "isotope": "73Ge", "quadrupole_coupling_size_MHz": 18.1, "highest_NQR_line_MHz": 3.0}}}, "ground_state": {"method": "r²SCAN", "program": "dft", "energy_above_hull_meV_per_atom": 67, "magnetic_order": "antiferromagnetic"}, "notes_on_the_results": {"notes": ["By Löwdin's projections, Co1's d orbitals hold 7.76 electrons, and dxy + dx²−y² − (dxz + dyz)/2 − dz² is +0.01, with z along the axis of Vzz; Co2's d orbitals hold 7.94 electrons, and dxy + dx²−y² − (dxz + dyz)/2 − dz² is −0.08, with z along the axis of Vzz; Co3's d orbitals hold 7.98 electrons, and dxy + dx²−y² − (dxz + dyz)/2 − dz² is 0.00, with z along the axis of Vzz. These counts move charge from anions to cations, so they compare only between sites with like neighbours, and to about 0.03 electron. A positive imbalance makes Vzz more positive, but uneven p orbitals, which aren't counted, often outweigh it.", "Where the asymmetry is near 1, Vzz's sign and axis say little.", "The remaining notes are on the crystal's structure and ground state.", "The crystal's relaxation moved far from the starting structure."]}, "run_times": {"this_property": ["r²SCAN single point with electric field gradients, 2 runs (36 atoms, spin-polarised): 7.4 min (54 k-points) and 11 min (120 k-points) on 16 vCPUs (Intel Xeon).", "r²SCAN single point (36 atoms, 96 k-points, spin-polarised): 14 min on 16 vCPUs (Intel Xeon).", "Together these used 8.7 vCPU-hours."]}}